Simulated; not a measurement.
{"step": "Co(CH3CH(CH3)NC(CH2)NCH(CH3)CH3)* → Co* + CH3CH(CH3)NC(CH2)NCH(CH3)CH3*", "face": "CoSi₂(110)", "about": "Part of a network of reactions for the thermal atomic layer deposition of CoSi2 on itself. The slab was cut from the crystal at rev-vdW-DF2's lattice (a = 5.349 Å), and is 7.6 Å thick, with its lowest 60% of atoms held and Co and Si outermost. In rev-vdW-DF2 its surface energy is 16% above that of the lowest face that was tried, (111), at chemical potentials midway between those of the film's equilibria with its two neighbouring solids. In rev-vdW-DF2's tests of this slab with Cl, CO and an adatom, a finer k-mesh than the energies' moved an energy of adsorption by up to 0.03 eV (1.8%), a wider cell (where the site was the same) by 0.02 eV (1.3%), and more held layers by 0.03 eV (1.8%), where the percentages are of those energies' mean size.", "method": "Plane-wave PAW DFT in our DFT code. rev-vdW-DF2 made the structures and vibrations, from starts that learned potentials proposed, and r²SCAN+rVV10, optB88-vdW and RPBE are single points on those structures. optB88-vdW is close kin to rev-vdW-DF2, so their agreement shows little, and RPBE has no dispersion, so it binds large fragments too weakly. A star marks what is adsorbed. Each fragment is alone in its cell on a clean face, where a film that grows is crowded and rough. Energies are electronic, with no zero-point energy unless they say so. The slab is Co40Si80, with its lowest 72 atoms held, in a cell of 1.62 nm² by 27.5 Å, with a dipole correction. Its k-mesh is 2×2 shifted for structures and 2×2 shifted for energies, which are extrapolated from a Gaussian smearing of 0.2 eV. Each energy had a search for lower electronic states. rev-vdW-DF2's also tested for a magnet, and the other methods have spin only where it found one. Wavenumbers are with the slab held still, so by the reduced mass the stretch of a bond to one of its atoms is too low, by up to about half where that atom is much the lighter. Reactants and products are each at their lowest found, and apart, from runs that aren't among those timed here. Atoms count as bonded within 1.22 times the sum of their covalent radii plus 0.1 Å, and hollows of different stacking aren't told apart.", "search": "The learned potential PET-MAD began 32 scans, and refined the lowest, which it also tried at 24 other places. Another learned potential climbed from 32 copies of the lowest tops. DFT tried 4 of the lowest paths, and a lower one may exist. Moves between sites and conformers are taken to be faster than the step. One calculator jumped between all these structures, which is the likely cause of any warning on its trajectory's energy.", "known_errors": ["Against 15 barriers of small molecules on Ru, Rh, Ir and NiAl, derived from measurements (three are those of functionals that match molecular beams, one of them RPBE), the mean absolute error was 0.41 eV (46% of the mean size) in rev-vdW-DF2, 0.50 (55%) in r²SCAN+rVV10, 0.35 (39%) in optB88-vdW and 0.16 (18%) in RPBE. On average rev-vdW-DF2 put the 7 from the gas 0.56 eV (77%) too low, the 5 splittings on the surface 0.29 eV (31%) too low and the 3 recombinations 0.28 eV (22%) too high. In rev-vdW-DF2, 29 differences between them of over 0.2 eV (0.87 on average) were 58% off, and 86% had the right sign. So rev-vdW-DF2 missed our pass mark (0.2 eV and 25%, with differences under 50% off and 85% right in sign). RPBE met it. Trends between faces are barely tested. No measured case had a halogen, a precursor or a large ligand, or was on Mo or a silicide.", "In all 26 whole reactions that were checked against tabulated enthalpies (of metal halides, carbonyls and RuO₄), all four methods put the way from the gaseous precursor to the film too far uphill, by a mean 1.6 to 1.9 eV a molecule (47% to 57% of the mean size). Their spread doesn't show this error, and how it's shared among the steps is unknown.", "A random 162 steps were searched again on PET-MAD alone, about three times as hard and from another seed. In rev-vdW-DF2 its top was over 0.1 eV lower (about 14% of a typical barrier) in 24, and that much higher in 11. Only 10 of the lower ones were converged saddles that lead to the products, and those were at most 0.5 eV lower.", "As a test of the program alone, VASP made r²SCAN+rVV10 single points on the same structures for 1099 steps of smaller fragments without spin. Its barriers differed from our DFT code's by a mean 0.004 eV (0.6% of their mean size), and by at most 0.03."], "outcome": "The top is a saddle that was converged on DFT's forces, with a negative curvature along its mode. DFT relaxations from its two sides gave the structures before and after it. Those could stop at 0.05 eV/Å, so either may be a shelf and no true minimum.", "top_above_the_reactants_eV": {"rev-vdW-DF2": 0.87, "r²SCAN+rVV10": 1.06, "optB88-vdW": 0.74, "RPBE": 0.55, "range": "0.51 eV, 63% of their mean size (0.32 eV without RPBE)"}, "reaction_energy_eV": {"rev-vdW-DF2": -0.47, "r²SCAN+rVV10": -0.56, "optB88-vdW": -0.44, "RPBE": -0.36, "range": "0.20 eV, 44% of their mean size (0.12 eV without RPBE)", "signs": "agree"}, "rates": {"about": "By transition-state theory, at kT/h over the highest in free energy of the top and the two sides, with no tunnelling, diffusion or count of equivalent paths. Where two fragments meet, a constant is per site, and is to be multiplied by both coverages. The adsorbate's atoms vibrate harmonically on a rigid slab, with imaginary modes and those under 50 cm⁻¹ raised to that, which understates the entropy of what is loosely bound.", "°C": [200, 300, 400], "forward": {"rev-vdW-DF2_zero_point_change_to_the_top_eV": -0.05, "rev-vdW-DF2_prefactor_over_the_top_at_300_°C_per_s": "1.4e+13", "log10_rate_constant_per_s": {"rev-vdW-DF2": [4.3, 5.9, 7.0], "r²SCAN+rVV10": [2.3, 4.3, 5.6], "optB88-vdW": [5.7, 7.1, 8.0], "RPBE": [7.8, 8.7, 9.4], "range": [5.5, 4.4, 3.8], "range_without_RPBE": [3.4, 2.8, 2.4]}}, "backward": {"rev-vdW-DF2_zero_point_change_to_the_top_eV": -0.01, "rev-vdW-DF2_prefactor_over_the_top_at_300_°C_per_s": "1.3e+13", "log10_rate_constant_per_s": {"rev-vdW-DF2": [-1.1, 1.4, 3.2], "r²SCAN+rVV10": [-4.0, -1.0, 1.1], "optB88-vdW": [0.6, 2.8, 4.3], "RPBE": [3.5, 5.2, 6.4], "range": [7.5, 6.2, 5.3], "range_without_RPBE": [4.6, 3.8, 3.2]}}}, "in_rev-vdW-DF2": {"apart": {"Co(CH3CH(CH3)NC(CH2)NCH(CH3)CH3)*": "Co to 4 Co and 5 Si; N to 1 Co and 1 Si; N to 1 Si", "Co*": "Co to 4 Co and 6 Si", "CH3CH(CH3)NC(CH2)NCH(CH3)CH3*": "N to 1 Co and 1 Si; N to 2 Si"}, "along_the_path": {"before": {"eV_against_the_top_on_the_structures_mesh": -0.73, "parting_Co1–C5_Å": 2.06, "bonded": "Co to 4 Co and 5 Si; N to 1 Co and 1 Si; N to 1 Si"}, "top": {"eV_against_the_top_on_the_structures_mesh": 0.0, "parting_Co1–C5_Å": 3.06, "bonded": "Co to 4 Co and 6 Si; N to 1 Si (×2)"}, "after": {"eV_against_the_top_on_the_structures_mesh": 0.0, "parting_Co1–C5_Å": 3.17, "bonded": "Co to 4 Co and 6 Si; N to 1 Si (×2)"}}, "at_the_top": {"bonds_to_the_slab_Å": {"Co1–Si(s)": [2.31, 2.31, 2.37, 2.37, 2.44, 2.46], "Co1–Co(s)": [2.5, 2.58, 2.64, 2.65], "N6–Si(s)": [1.75], "N17–Si(s)": [1.79]}, "own_bonds_Å": {"C2–C5": 1.35, "C5–N6": 1.43, "N6–C7": 1.47, "C7–C9": 1.52, "C7–C13": 1.53, "C5–N17": 1.42, "N17–C18": 1.49, "C18–C20": 1.53, "C18–C24": 1.53}, "bader_charge_e": -1.63, "bader_charges_e": {"Co1": -0.26, "C2": -0.04, "C5": 0.65, "N6": -1.42, "C7": 0.36, "C9": 0.02, "C13": 0.02, "N17": -1.38, "C18": 0.34, "C20": 0.02, "C24": 0.03}, "work_function_eV": {"clean": 5.1, "with_it": 4.43}, "d_band_centre_of_the_bonded_atoms_when_clean_eV": -1.3, "largest_move_of_a_slab_atom_Å": 0.49, "wavenumbers_cm-1": "36 51 58 84 93 105 124 143 169 175 196 215 226 235 242 247 248 274 307 333 361 407 416 447 507 547 630 673 683 822 839 847 887 893 900 917 921 936 992 1016 1092 1103 1116 1132 1138 1160 1176 1248 1306 1314 1325 1337 1341 1358 1364 1374 1380 1412 1423 1430 1438 1440 1449 1451 1571 2674 2781 2856 2936 2940 2958 2967 3005 3007 3009 3012 3019 3027 3044 3073 3166", "structure_Å": "Co1 0.00 0.00 -0.12; C2 -0.03 0.37 3.18; H3 -1.05 0.68 3.39; H4 0.27 -0.63 3.49; C5 0.83 1.21 2.56; N6 0.36 2.44 2.01; C7 0.37 3.68 2.80; H8 0.14 4.49 2.07; C9 1.74 4.00 3.41; H10 2.52 3.98 2.64; H11 1.72 5.00 3.87; H12 2.00 3.27 4.19; C13 -0.74 3.68 3.85; H14 -0.77 4.65 4.37; H15 -1.72 3.51 3.38; H16 -0.57 2.90 4.60; N17 2.16 0.91 2.20; C18 3.22 0.42 3.12; H19 3.57 -0.56 2.74; C20 4.41 1.37 3.10; H21 5.26 0.96 3.65; H22 4.76 1.53 2.05; H23 4.15 2.36 3.50; C24 2.76 0.21 4.56; H25 2.32 1.12 4.99; H26 2.02 -0.60 4.66; H27 3.63 -0.06 5.17; Co(s) 1.15 1.59 -1.67; Co(s) -1.07 -1.51 -1.92; Si(s) 1.14 -0.78 -1.96; Si(s) -1.12 0.82 -1.96; Co(s) -2.16 1.53 -0.06; Co(s) 2.14 -1.54 -0.06; Si(s) -0.05 2.40 0.31; Si(s) -2.23 -0.77 0.01; Si(s) 2.29 0.70 0.42; Si(s) 0.00 -2.36 0.01"}}, "notes": ["Whatever has over nine atoms other than H is in a wider cell than the rest. Each energy is taken against its own cell's clean slab."], "doubts": ["Some of these results are doubtful; see the notes after them."], "notes_on_the_results": {"doubts": ["On a rigid slab the saddle has no imaginary mode, so its lowest one is left out of the rates."]}, "run_times": ["a search for a fragment's poses with the learned potential PET-MAD (147 atoms): 2,563 s on 16 vCPUs (Intel Xeon).", "a search for a step's saddles with the learned potential PET-MAD (147 atoms): 4,183 s on 16 vCPUs (Intel Xeon).", "rev-vdW-DF2 search for a saddle and its ends in our DFT code, with the learned potential PET-MAD choosing the steps, 2 runs (147 atoms): 1,147 to 1,206 s each on 16 vCPUs (AMD EPYC, Intel Xeon).", "rev-vdW-DF2 relaxation of a slab in our DFT code (120 atoms): 55 s on 16 vCPUs (AMD EPYC).", "rev-vdW-DF2 single point on a slab in our DFT code, with a search for lower electronic states, 3 runs (120 to 147 atoms): 70 to 412 s each on 16 vCPUs (AMD EPYC, Intel Xeon).", "r²SCAN+rVV10 single point on a slab in our DFT code, with a search for lower electronic states, 2 runs (120 to 147 atoms): 239 to 658 s each on 16 vCPUs (AMD EPYC, Intel Xeon).", "optB88-vdW single point on a slab in our DFT code, with a search for lower electronic states, 2 runs (120 to 147 atoms): 33 to 65 s each on 16 vCPUs (AMD EPYC).", "RPBE single point on a slab in our DFT code, with a search for lower electronic states, 2 runs (120 to 147 atoms): 36 to 49 s each on 16 vCPUs (AMD EPYC).", "searches for saddles and their ends with a learned potential, and not DFT (147 atoms): 36 s on one shared H100.", "rev-vdW-DF2 force constants of an adsorbate by finite differences in our DFT code, 5 runs (147 atoms): 779 to 1,982 s each on 16 vCPUs (AMD EPYC, Intel Xeon)."]}